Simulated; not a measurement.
{"formula": "Y2Mg2Cu3", "space_group": "C2/m", "property": "plasma frequency and Fermi velocity", "method": {"name": "r²SCAN", "program": "The DFT code and BoltzTraP2 26.3.1", "known_error": "In our tests on 28 metals, its plasma frequencies missed the measured ones by 13% in the median and were mostly too high, most of all in the magnets Fe and FeSn, at 1.7 and 2.6 times the measured."}, "notes": ["BoltzTraP2 interpolated the bands from 11305 irreducible k-points. The sums over the Fermi surface are at 300 K, without spin–orbit coupling. The plasma frequency is Drude's, unscreened. All electrons are taken to have one mean free path λ, which isn't calculated. Correlations that make electrons heavier are left out."], "values": {"plasma_frequency_eV": 3.01, "rms_fermi_velocity_1e5_m_per_s": 3.83, "resistivity_times_mean_free_path_1e-16_ohm_m2": 22.5, "lowest_plasma_frequency_eV": 2.44, "highest_plasma_frequency_eV": 3.66, "resistivity_times_mean_free_path_along_best_axis_1e-16_ohm_m2": 16.2, "resistivity_times_mean_free_path_along_worst_axis_1e-16_ohm_m2": 30.7}, "structure": {"cell": {"a": 14.318, "b": 4.441, "c": 11.42, "beta": 128.56}, "sites": [["Y", "4i", 0.0551, 0, 0.3909], ["Y", "4i", 0.3022, 0, 0.2291], ["Mg", "4i", 0.3315, 0, 0.7138], ["Mg", "4i", 0.4098, 0, 0.0359], ["Cu", "4i", 0.0556, 0, 0.1326], ["Cu", "4i", 0.1754, 0, 0.913], ["Cu", "4i", 0.2698, 0, 0.4478]], "relaxed_in": "r²SCAN", "starting_structure": "a calculated one from the Alexandria database"}, "ground_state": {"method": "r²SCAN", "program": "dft", "energy_above_hull_meV_per_atom": 95, "magnetic_order": "none"}, "notes_on_the_results": {"notes": ["The plasma frequency is 3.66 eV along b, 2.81 at 13° from the normal to the ab plane and 2.44 at 13° from a, with a root mean square of 3.01. On their own k-mesh, these sums have 0.48 states per eV and atom at the Fermi level.", "The resistivity times λ is 16.2 × 10⁻¹⁶ Ω m² along b, 25.6 at 19° from c and 30.7 at 19° from the normal to the bc plane, with a harmonic mean of 22.5."]}, "run_times": {"this_property": ["r²SCAN single point with band energies, 28 runs (14 atoms, 180 k-points): from 18 s (bands at 88 k-points) to 65 s (bands at 870 k-points) on 16 vCPUs, summing to 19 min.", "BoltzTraP2, band interpolation and Boltzmann transport, 4 runs (14 atoms, 8 bands): from 3 s (88 irreducible k-points) to 10 s (1,564 irreducible k-points) on 4 vCPUs (Intel Xeon), summing to 20 s.", "BoltzTraP2, band interpolation and Boltzmann transport, 2 runs (14 atoms, 8 bands): 37 s (4,106 irreducible k-points) and 5.8 min (11,305 irreducible k-points) on 32 vCPUs.", "Together these used 8.4 vCPU-hours."]}}